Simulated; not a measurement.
{"formula": "CaAu6In", "space_group": "Amm2", "property": "orbital make-up of the electronic states", "method": {"name": "r²SCAN, with Löwdin's projections of the states", "program": "our DFT code", "known_error": "In our tests on 61 crystals, our DFT code and VASP agreed within 0.05 eV on a centre and 1 point on a share nine times in ten, but another choice of orbitals often changes a share by 10 to 60% of itself, and typically moves a centre by 0.1 eV, or by 0.3 for an early metal's d and 0.7 for a metal's p."}, "notes": ["Our DFT code projects the states on free atoms' orbitals, made orthogonal by Löwdin's method, and our own script averages over energy, so counts and shares are approximate.", "A shell's centre is the mean energy of the middle 80% of its filled states, over all its element's atoms, and its marks are the means around their 10% and 90% points. Its count includes its share of the bonds, so a formally empty shell has one too.", "Energies are from the Fermi level, and states are counted down to −12 eV, or −17 for In 5s and In 5p. A shell may have gaps between its marks, so its centre is a mean and needn't be a level. Weight in a distant band can pull a mark far out, and the centre too.", "Densities of states are of both spins, and are converged to about 5%, except beside narrow peaks and in dips. Those at the Fermi level are averaged over about 0.1 eV, so beside a steep edge they take in its tail.", "The empty d shell of Ca is projected on for the shares, and not for the counts.", "The d shell of Ca is wide enough to take in part of the neighbours' states, so its weight at the Fermi level can be too high.", "These states are calculated without spin–orbit coupling, which would split Au 5d and In 5p."], "caution": "Some of these results are doubtful; see the notes after them.", "structure": {"cell": {"a": 4.729, "b": 6.715, "c": 9.722}, "sites": [["Ca", "2a", 0, 0, 0], ["Au", "2a", 0, 0, 0.4476], ["Au", "2b", 0.5, 0, 0.8126], ["Au", "4d", 0, 0.2136, 0.7257], ["Au", "4e", 0.5, 0.2169, 0.5478], ["In", "2b", 0.5, 0, 0.2735]], "relaxed_in": "r²SCAN", "starting_structure": "a calculated one from the Alexandria database"}, "values": {"filled_shells": {"Au 5d": {"electrons_per_atom": 9.8, "centre_eV": -4.49, "lower_mark_eV": -6.1, "upper_mark_eV": -2.9}, "In 5s": {"electrons_per_atom": 1.4, "centre_eV": -5.94, "lower_mark_eV": -8.6, "upper_mark_eV": -1.1}, "In 5p": {"electrons_per_atom": 2.5, "centre_eV": -3.75, "lower_mark_eV": -6.9, "upper_mark_eV": -0.5}}, "states_at_the_fermi_level_per_eV_per_atom": 0.33, "mean_states_per_eV_per_atom_in_ranges_from_the_fermi_level": {"−1.5 to 0 eV": 0.31, "−0.3 to 0 eV": 0.38, "0 to 0.3 eV": 0.28, "0 to 1.5 eV": 0.32}, "shares_at_the_fermi_level_percent": {"Au 5d": 20, "In 5p": 14, "Ca 3d": 10, "In 5s": 6, "the rest": 50}, "states_at_the_fermi_level_per_eV_per_atom_of_its_element": {"Ca 3d": 0.26, "Au 5d": 0.087, "In 5s": 0.16, "In 5p": 0.38}}, "ground_state": {"method": "r²SCAN", "program": "our DFT code", "energy_above_hull_meV_per_atom": 70, "magnetic_order": "none"}, "notes_on_the_results": {"notes": ["Within 1.5 eV of the Fermi level the density of states, per eV and atom and averaged over about 0.1 eV, is highest (0.39) at −0.15 eV. Within 1.5 eV of the Fermi level it is lowest (0.25) at −1.05 eV.", "The rest of the states lies in shells that aren't named, such as most elements' outer s, or in no orbital, as between the atoms. At the Fermi level it is so large that the named shells are a poor description. Most metals' empty p shells aren't projected on, so their neighbours' counts and shares take in part of that weight."]}, "run_times": {"this_property": ["Our DFT code, r²SCAN single point with density of states, 2 runs (8 atoms, 392 k-points, 2,016-point k-mesh for the density of states): 33 to 34 s each on 16 vCPUs (AMD EPYC).", "Of these, the runs added for the analysis of the shells (methods run: r²SCAN) used 8.8 vCPU-minutes.", "Of these, the runs added for the analysis of the Fermi level (methods run: r²SCAN) used 9.1 vCPU-minutes.", "A calculation may also rest on runs that weren't added for it."]}}